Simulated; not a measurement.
{"formula": "ScPSe2S2", "space_group": "P-1", "property": "surface energy and band edges", "of": {"face": "(0 1 1)", "termination": "Se, with S at 0.32 Å, P at 1.32 Å and Sc at 2.11 Å beneath it as cut"}, "method": {"name": "r²SCAN+rVV10 on a slab, with HSE06 for the band edges that are marked so", "program": "dft", "known_error": "In our tests on ten faces, ionisation energies were on average 0.4 eV off in HSE06 and 0.8 in r²SCAN, and up to 1.1 and 1.7 too low (MgO), and seven faces' affinities 0.3 and 0.4 eV off on average, and up to 0.9 and 1.2; the surface energy is untested."}, "notes": ["Layers, chains or molecules can stay where the learned potential left them, with forces under the limit, so the outer atoms' moves are unsure.", "The cut isn't flat, but goes round some atoms.", "The cut breaks 3.5 Sc–Se (2.91 Å) bonds per nm², for the two new faces together.", "The slab is bare and stoichiometric. A learned potential (PET-OMat) chose its cut and starting positions, from which r²SCAN+rVV10 relaxed it, with its middle held. A reconstruction may have been missed.", "The remaining notes are on the crystal's structure and ground state.", "The gap in r²SCAN+rVV10 is typically 20 to 30% too narrow, by our tests."], "caution": "The crystal's structure or ground state is in some doubt; see the notes after the results.", "structure": {"cell": {"a": 6.4, "b": 6.719, "c": 6.862, "alpha": 83.04, "beta": 89.08, "gamma": 79.59}, "sites": [["Sc", "2i", 0.2113, 0.187, 0.0672], ["P", "2i", 0.317, 0.7793, 0.81], ["Se", "2i", 0.0702, 0.0563, 0.736], ["Se", "2i", 0.1186, 0.5475, 0.7796], ["S", "2i", 0.4111, 0.7853, 0.0946], ["S", "2i", 0.422, 0.2499, 0.3587]], "relaxed_in": "r²SCAN+rVV10", "starting_structure": "a calculated one from the Open Quantum Materials Database", "slab": {"atoms": 48, "thickness_A": 20.1, "surface_cell": {"a": 6.4, "b": 9.0, "gamma": 83.0}}}, "values": {"surface_energy_J_per_m2": 0.19, "ionisation_energy_eV": 6.57, "electron_affinity_eV": 4.94, "ionisation_energy_hse06_eV": 6.92, "electron_affinity_hse06_eV": 4.67, "gap_at_face_eV": 1.62, "tensile_surface_stress_averaged_over_directions_N_per_m": 0.4, "outer_atoms_move_out_from_slab_middle_A": {"Se": -0.44}}, "ground_state": {"method": "r²SCAN+rVV10", "program": "dft", "energy_above_hull_meV_per_atom": 10, "magnetic_order": "none"}, "notes_on_the_results": {"notes": ["The remaining notes are on the crystal's structure and ground state.", "Another structure of this formula, one from OQMD in space group P-1 too but with its atoms arranged differently, lies 6 meV per atom below the crystal."]}, "run_times": {"this_property": ["The learned potential PET-OMat, first guess at the structure, which DFT may not use (12 atoms): 14 s on 4 vCPUs (AMD EPYC).", "The learned potential PET-OMat, screening and relaxations of candidate slabs, 3 runs (at most 128 atoms): from 42 s (1 face) to 4.5 min (15 faces) on 16 vCPUs, summing to 6.5 min.", "r²SCAN+rVV10 relaxation in a fixed cell, 6 runs (cell with vacuum): from 18 s (24 atoms, 9 k-points, 6 steps) to 31 s (48 atoms, 6 k-points, 4 steps) on 16 vCPUs (AMD EPYC), summing to 2.2 min.", "r²SCAN+rVV10 single point, 8 runs: from 5 s (12 atoms, 60 k-points) to 46 s (36 atoms, 12 k-points, cell with vacuum) on 16 vCPUs (AMD EPYC), summing to 2.4 min.", "r²SCAN+rVV10 single point, 4 runs: from 11 s (12 atoms, 48 k-points) to 16 s (24 atoms, 4 k-points, cell with vacuum) on 4 vCPUs (AMD EPYC), summing to 54 s.", "r²SCAN+rVV10 single point with band energies, 3 runs (12 k-points, cell with vacuum): from 30 s (36 atoms, bands at 20 k-points) to 62 s (48 atoms, bands at 17 k-points) on 16 vCPUs (AMD EPYC), summing to 2.1 min.", "r²SCAN+rVV10 single point with band energies, 2 runs (12 atoms, bands at 1 k-point): 7 s (24 k-points) and 9 s (36 k-points) on 4 vCPUs (AMD EPYC).", "HSE06 single point with band energies (12 atoms, 36 k-points, bands at 1 k-point): 20 s on 16 vCPUs (AMD EPYC).", "HSE06 single point, 3 runs (4 k-points, cell with vacuum): from 23 s (24 atoms) to 40 s (36 atoms) on 16 vCPUs (AMD EPYC), summing to 88 s.", "Together these used 4.1 vCPU-hours.", "These runs were for 3 cuts of its faces together."]}}